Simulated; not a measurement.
{"formula": "CrRuAs", "space_group": "P-62m", "property": "orbital make-up of the electronic states", "method": {"name": "r²SCAN, with Löwdin's projections of the states", "program": "our DFT code", "known_error": "In our tests on 61 crystals, our DFT code and VASP agreed within 0.05 eV on a centre and 1 point on a share nine times in ten, but another choice of orbitals often changes a share by 10 to 60% of itself, and typically moves a centre by 0.1 eV, or by 0.3 for an early metal's d and 0.7 for a metal's p."}, "notes": ["Our DFT code projects the states on free atoms' orbitals, made orthogonal by Löwdin's method, and our own script averages over energy, so counts and shares are approximate.", "A shell's centre is the mean energy of the middle 80% of its filled states, over all its element's atoms, and its marks are the means around their 10% and 90% points. Its count includes its share of the bonds, so a formally empty shell has one too.", "Energies are from the Fermi level, and states are counted down to −12 eV, or −17 for Cr 3d, As 4s and As 4p. A shell may have gaps between its marks, so its centre is a mean and needn't be a level. Weight in a distant band can pull a mark far out, and the centre too.", "Densities of states are of both spins, and are converged to about 5%, except beside narrow peaks and in dips. Those at the Fermi level are averaged over about 0.1 eV, so beside a steep edge they take in its tail.", "The rest of the states lies in shells that aren't named, such as most elements' outer s, or in no orbital, as between the atoms. Most metals' empty p shells aren't projected on, so their neighbours' counts and shares take in part of that weight.", "The remaining notes are on the crystal's structure and ground state.", "r²SCAN puts the magnetic metals Cr, Fe and Co too low in energy beside many of their compounds, so one that has been made can seem unstable, most of all where that element is among its competing phases.", "r²SCAN can give a metal moments that are too large, or that the real one lacks, and can choose the wrong order.", "r²SCAN's large moments on Cr made several metals' volumes over 5% too large in our tests."], "caution": "The crystal's structure or ground state is in some doubt; see the notes after the results.", "structure": {"cell": {"a": 6.412, "c": 3.721}, "sites": [["Cr", "3f", 0.4062, 0, 0], ["Ru", "3g", 0.7449, 0, 0.5], ["As", "1a", 0, 0, 0], ["As", "2d", "1/3", "2/3", 0.5]], "relaxed_in": "r²SCAN", "starting_structure": "a calculated one from the Open Quantum Materials Database"}, "values": {"filled_shells": {"Cr 3d": {"electrons_per_atom": 5.0, "centre_eV": -2.01, "lower_mark_eV": -4.7, "upper_mark_eV": -0.6}, "Ru 4d": {"electrons_per_atom": 7.4, "centre_eV": -2.61, "lower_mark_eV": -5.5, "upper_mark_eV": -0.8}, "As 4s": {"electrons_per_atom": 1.5, "centre_eV": -12.49, "lower_mark_eV": -13.2, "upper_mark_eV": -8.4}, "As 4p": {"electrons_per_atom": 3.6, "centre_eV": -4.88, "lower_mark_eV": -6.6, "upper_mark_eV": -1.8}}, "states_at_the_fermi_level_per_eV_per_atom": 0.5, "mean_states_per_eV_per_atom_in_ranges_from_the_fermi_level": {"−1.5 to 0 eV": 1.05, "−0.3 to 0 eV": 0.55, "0 to 0.3 eV": 0.37, "0 to 1.5 eV": 0.53}, "shares_at_the_fermi_level_percent": {"Ru 4d": 49, "Cr 3d": 36, "As 4p": 9, "As 4s": 2, "the rest": 4}, "states_at_the_fermi_level_per_eV_per_atom_of_its_element": {"Cr 3d": 0.55, "Ru 4d": 0.74, "As 4s": 0.023, "As 4p": 0.14}}, "ground_state": {"method": "r²SCAN", "program": "our DFT code", "energy_above_hull_meV_per_atom": 30, "magnetic_order": "antiferromagnetic"}, "notes_on_the_results": {"notes": ["Within 1.5 eV of the Fermi level the density of states, per eV and atom and averaged over about 0.1 eV, is highest (1.70) at −1.35 eV. Within 1.5 eV of the Fermi level it is lowest (0.061) at +0.35 eV.", "The remaining notes are on the crystal's structure and ground state.", "The crystal lies 30 meV per atom above another structure of this formula, one from the Materials Project in space group Pnma.", "A non-collinear magnetic order, of which none was calculated, is likely to be lower.", "In its magnetic order, a distortion shifts atoms by up to 0.04 Å, which is averaged out in the structure that is given."]}, "run_times": {"this_property": ["Our DFT code, r²SCAN single point with density of states (18 atoms, 245 k-points, 1,296-point k-mesh for the density of states, spin-polarised): 3.7 min on 16 vCPUs (AMD EPYC)."]}}